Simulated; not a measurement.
{"conductor": "NiAl (CsCl type)", "boundary": "Σ9 (114)[1-10] symmetric tilt boundary", "disorientation_deg": 38.9, "series": ["The resistance of grain boundaries in NiAl (CsCl type): symmetric tilt about [1-10]", "The resistance of grain boundaries in NiAl (CsCl type): the misorientation of the (114) twin, on other planes through [1-10]", "The resistance of the Σ9 (114)[1-10] symmetric tilt boundary in cubic conductors"], "method": "Landauer transmission at zero bias between two semi-infinite perfect crystals, from plane-wave PAW DFT in our DFT code, in r²SCAN, PBEsol and LAK (the meta-GGA of Lebeda, Aschebrock and Kümmel), all on one structure. The junction's potential comes from a slab of 140 atoms, with about 15 Å or more of each crystal, k-points that span 38 Å or more, a Gaussian smearing of 0.1 eV and no search for lower electronic states. The program then solved that slab again with Fermi–Dirac occupations at 300 K, on k-points that it chose for an error of 1% in the resistance (84 inequivalent ones in r²SCAN, where the table of runs counts the first run's). Each crystal's potential comes from a bulk run of its own. The plane waves fade out smoothly around 480 eV in r²SCAN, 360 eV in PBEsol and 570 eV in LAK. The conductance per area, G, is averaged over the electrons' energies at 300 K, with the atoms at rest, and is summed over 447 inequivalent k-points in r²SCAN, which the program refined. With G₁ and G₂ the perfect crystals' ballistic conductances, the specific resistance is 1/G − (1/G₁ + 1/G₂)/2, a formula that takes the arriving electrons' directions to be randomised. 1 fΩ m² is 10⁻¹⁵ Ω m².", "structure_found_by": "The clean boundary is flat, ordered and at 0 K. 1,270 trials on interatomic potentials, ranked by the learned potential PET-MAD, proposed its forms, at the crystal's own composition. r²SCAN relaxed the best in a periodic bicrystal, whose boundaries are about 12 Å apart, and this is the lowest that ended soundly, or the simplest that ties with it. It was then set between two perfect crystals at r²SCAN's lattice, which were held at the offset of that bicrystal's grains, and r²SCAN relaxed the 18 Å between them again, in a slab with about 7 Å or more of each.", "tests": "On 15 ordered grain boundaries in 11 conductors, 25 Å of each crystal in the slab changed the resistance by at most 0.5%. Relaxing a region about 10 Å thicker around each of those boundaries changed its resistance by at most 2%. As a second code, SIESTA with TBtrans repeated 200 of our smaller ordered boundaries in PBEsol, on the same structures and by the same formula. Of those, 95 had a guest, and 183 were drawn at random. It gave no result on 2 more. Our DFT code's whole resistance differed from SIESTA's by a median 1.3%, and by at most 20%.", "lab_check": "We found no usable measurement of the resistance of a boundary or fault in such a compound. On elemental metals' clean boundaries this method missed its lab check, as in earlier studies, since real polycrystals resisted up to several times as much.", "results": {"r²SCAN": {"specific_resistance_fOhm_m2": 0.509, "conductance_per_fOhm_m2": 0.6637, "perfect_crystal's_ballistic_conductance_per_fOhm_m2": 1.0, "percent_of_channels_reflected": 33.8, "program's_estimate_of_the_k_sum's_error_in_the_conductance_percent": 0.6}, "PBEsol": {"specific_resistance_fOhm_m2": 0.503, "conductance_per_fOhm_m2": 0.6684, "perfect_crystal's_ballistic_conductance_per_fOhm_m2": 1.01, "percent_of_channels_reflected": 33.6, "program's_estimate_of_the_k_sum's_error_in_the_conductance_percent": 0.6}, "LAK": {"specific_resistance_fOhm_m2": 0.519, "conductance_per_fOhm_m2": 0.6584, "perfect_crystal's_ballistic_conductance_per_fOhm_m2": 1.0, "percent_of_channels_reflected": 34.1, "program's_estimate_of_the_k_sum's_error_in_the_conductance_percent": 0.5}}, "range_across_methods_as_percent_of_their_mean": 3.0, "resistivity_that_one_such_boundary_across_a_line_every_10_nm_would_add_uOhm_cm": {"r²SCAN": 5.09, "PBEsol": 5.03, "LAK": 5.19}, "copper_calculated_likewise": {"boundary": "Σ5 (210)[001] symmetric tilt boundary", "specific_resistance_fOhm_m2": {"r²SCAN": 0.142, "PBEsol": 0.14, "LAK": 0.146}, "this_boundary's_over_that": {"r²SCAN": 3.6, "PBEsol": 3.6, "LAK": 3.6}}, "the_boundary": {"about": "In r²SCAN, for the clean boundary in the periodic bicrystal. A bond joins unlike atoms within 3.1 Å. An atom is disturbed if its neighbours lie, as a root mean square, over a tenth of the shortest bond from their places in either grain.", "lattice_constants_A": [2.864, 2.864, 2.864], "energy_J_m2": 1.108, "excess_volume_A3_per_A2": 0.34, "repeat's_area_A2": 34.8, "the_boundary's_plane_is": "a glide plane", "disturbed_atoms_per_nm2": 40.2, "net_bonds_missing_per_nm2": 11.5, "shortest_distances_A": {"bicrystal": {"Al–Al": 2.61, "Al–Ni": 2.33, "Ni–Ni": 2.57}, "bulk": {"Al–Al": 2.86, "Al–Ni": 2.48, "Ni–Ni": 2.86}}}, "its_electrons": {"method": "r²SCAN", "percent_reflected_at_0.15_eV_below_the_Fermi_level_at_it_and_0.15_eV_above": [33, 34, 36]}, "structure": {"repeat_in_the_plane_A": [[4.05, 0.0, 0.0], [0.0, 8.5913, 0.0]], "lower_crystal": {"fills_the_heights_below_A": 2.869, "vectors_A": [[4.05, 0.0, 0.0], [0.0, 8.5913, 0.0], [-2.025, 1.9092, 0.675]], "atoms_A": [["Ni", 2.025, 0.716, 3.882], ["Al", 2.025, 2.148, 5.907]]}, "atoms_between_A": [["Al", 2.025, 3.1, 3.209], ["Ni", 0.0, 7.397, 3.213], ["Al", 0.0, 5.014, 3.888], ["Ni", 2.025, 0.713, 3.875], ["Al", 2.025, 6.917, 4.561], ["Ni", 0.0, 2.625, 4.559], ["Al", 0.0, 0.238, 5.237], ["Ni", 2.025, 4.528, 5.222], ["Al", 2.025, 2.134, 5.903], ["Ni", 0.0, 6.446, 5.932], ["Al", 0.0, 4.061, 6.588], ["Ni", 2.025, 8.344, 6.588], ["Al", 2.025, 5.951, 7.249], ["Ni", 0.0, 1.655, 7.279], ["Ni", 2.025, 3.565, 7.893], ["Al", 0.0, 7.879, 7.968], ["Al", 2.025, 1.197, 8.621], ["Ni", 0.0, 5.512, 8.669], ["Ni", 2.025, 7.375, 9.236], ["Al", 0.0, 3.061, 9.264], ["Al", 2.025, 5.017, 9.892], ["Ni", 0.0, 0.74, 9.979], ["Ni", 2.025, 2.633, 10.717], ["Al", 0.0, 6.837, 10.906], ["Ni", 0.0, 4.421, 11.15], ["Al", 2.025, 0.172, 11.18], ["Al", 2.025, 4.468, 12.447], ["Ni", 0.0, 0.126, 12.477], ["Al", 0.0, 2.541, 12.72], ["Ni", 2.025, 6.929, 12.91], ["Ni", 0.0, 5.035, 13.647], ["Al", 2.025, 0.721, 13.734], ["Al", 0.0, 7.357, 14.363], ["Ni", 2.025, 3.079, 14.39], ["Ni", 0.0, 1.216, 14.958], ["Al", 2.025, 5.493, 15.006], ["Al", 0.0, 3.584, 15.658], ["Ni", 2.025, 7.86, 15.734], ["Ni", 0.0, 5.95, 16.348], ["Al", 2.025, 1.656, 16.378], ["Ni", 2.025, 4.049, 17.039], ["Al", 0.0, 8.356, 17.039], ["Al", 2.025, 6.43, 17.723], ["Ni", 0.0, 2.15, 17.695], ["Al", 0.0, 4.533, 18.389], ["Ni", 2.025, 0.232, 18.404], ["Al", 2.025, 2.621, 19.066], ["Ni", 0.0, 6.921, 19.068], ["Al", 0.0, 0.718, 19.739], ["Ni", 2.025, 5.008, 19.752], ["Al", 2.025, 7.396, 20.418], ["Ni", 0.0, 3.102, 20.414]], "upper_crystal": {"fills_the_heights_above_A": 20.758, "vectors_A": [[-4.05, 0.0, 0.0], [0.0, -8.5913, 0.0], [2.025, -1.9092, 0.675]], "atoms_A": [["Ni", 2.025, 7.875, 15.695], ["Al", 2.025, 6.443, 17.72]]}}, "run_times": ["r²SCAN relaxation between two leads, in our DFT code (92 atoms): 9 s on one H200.", "r²SCAN transmission in our DFT code (140 atoms): 141 s on one H200.", "PBEsol transmission in our DFT code (140 atoms): 98 s on one H200.", "LAK transmission in our DFT code (140 atoms): 150 s on one H200."]}